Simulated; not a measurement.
{"formula": "Zn2SnO4", "space_group": "P4_122", "property": "a dopant's or impurity's charge states, levels and formation energy", "of": {"defect": "interstitial Cr"}, "series": ["Guests between the atoms in Zn2SnO4 (P4_122)", "Cr between the atoms in different crystals"], "results": {"r²SCAN": {"method": {"name": "r²SCAN supercell at one k-point, searched from several starting structures in PBEsol, corrected for its size, and set against HSE06's band edges", "program": "VASP 6.6.1 for the supercells and the alignment of the band edges, and our DFT code for the host's permittivities, gap in HSE06 and competing phases, with our own scripts for the search, the relaxations and the size correction", "known_error": "As it's run here, against 10 measured levels of interstitials (all in Si or Ge), this method was 0.08 eV off on average, or 7% of the gap (18% at worst), where guessing mid-gap is 27% off. Any that it didn't find in the gap (2) count as at its edge. That passed our mark. The tests of the method as it's run here weren't blind: the calculation, and our rules for which values count, were refined after results on those cases had been seen, though nothing was fitted to them. Formation energies were checked only for 8 interstitial 3d metals in Si, and were 0.43 eV (16%) from measured ones on average, and mostly too low.", "formation_energies": "They are VASP's, and aren't shifted to our DFT code's, since no repeat in that code gave one. Only one of the host's elements is set by our DFT code's formation energy of the host. VASP's PAW files here are lighter, and on 247 binary compounds such files' formation energies differed from our DFT code's by 2% on average, but by up to 0.6 eV an ion in oxides."}, "values": {"stable_charges": null, "transition_levels": null, "formation_energy_with_fermi_level_at_valence_band_top_eV": null, "formation_energy_with_fermi_level_in_mid_gap_eV": null}}, "HSE06": {"method": {"name": "HSE06 supercell at one k-point, with the atoms relaxed from where r²SCAN left them after a search in PBEsol, and also from where the other hybrid did, and corrected for its size", "program": "Our DFT code, after the semilocal runs in VASP 6.6.1, with our own scripts for the search, the relaxations and the size correction", "known_error": "As it's run here, against 9 measured levels of interstitials (all in Si or Ge), this method was 0.13 eV off on average, or 12% of the gap (28% at worst), where guessing mid-gap is 26% off. Any that it didn't find in the gap (2) count as at its edge. That missed our pass mark, since it lacked over a fifth of the levels. It gave no value for 1 more. The tests of the method as it's run here weren't blind: the calculation, and our rules for which values count, were refined after results on those cases had been seen, though nothing was fitted to them."}, "values": {"stable_charges": null, "transition_levels": null}}, "DD-RSH-CAM": {"method": {"name": "DD-RSH-CAM supercell at one k-point, with the atoms relaxed from where r²SCAN left them after a search in PBEsol, and corrected for its size", "program": "Our DFT code, after the semilocal runs in VASP 6.6.1, with our own scripts for the search, the relaxations and the size correction", "known_error": "As it's run here, against 9 measured levels of interstitials (all in Si or Ge), this method was 0.23 eV off on average, or 20% of the gap (54% at worst), and mostly too high, where guessing mid-gap is 26% off. Any that it didn't find in the gap (2) count as at its edge. That missed our pass mark, since it lacked over a fifth of the levels. It gave no value for 1 more. The tests of the method as it's run here weren't blind: the calculation, and our rules for which values count, were refined after results on those cases had been seen, though nothing was fitted to them."}, "values": {"stable_charges": null, "transition_levels": null}}}, "agreement": "No functional gave this defect settled charges or levels, so there are none to compare.", "explaining_quantities": {"about": "These are for the first supercell, and the charges that came out stable, except those whose energy is only an estimate. Each functional relaxes from the last one's structure, and stops once it's predicted to gain under 8 meV more (16 in r²SCAN, after its first step), so distances may be a few hundredths of an Å off its own minimum, or still the last one's. One k-point can split bonds that should be equal, by as much as 6% for a soft centre in a narrow gap, and so a splitting of that size doesn't show a real distortion. A guest's move off its site may be false too. Orbitals are Kohn–Sham ones at the supercell's one k-point, which misses the band edges, and count from that functional's own valence-band top with no correction for the cell's charge, so they aren't transition levels. The nearest atoms needn't all be bonded.", "host_band_edges_on_r²SCAN's_structure_with_the_mean_potentials_aligned": {"r²SCAN": {"valence_band_top_eV": 0.0, "conduction_band_bottom_eV": 2.01}, "HSE06": {"valence_band_top_eV": -0.96, "conduction_band_bottom_eV": 2.31}}, "r²SCAN": {"moments_and_shares": "within VASP's atomic spheres", "by_charge": {"+5": {"is_settled": false, "nearest_atoms_Å": {"O": [1.63, 1.85, 1.86, 1.86, 1.94]}, "largest_move_of_a_host_atom_Å": 1.38, "the_cell's_moment_μB": 1, "moment_on_the_guest_μB": 1.1, "highest_filled_orbital": {"eV": -0.09, "percent_on_the_guest": 0}, "lowest_empty_orbital": {"eV": 0.63, "percent_on_the_guest": 63}}, "+4": {"is_settled": false, "nearest_atoms_Å": {"O": [1.73, 1.83, 1.86, 2.02, 2.09]}, "largest_move_of_a_host_atom_Å": 1.34, "the_cell's_moment_μB": 2, "moment_on_the_guest_μB": 1.85, "highest_filled_orbital": {"eV": 0.04, "percent_on_the_guest": 35}, "lowest_empty_orbital": {"eV": 1.18, "percent_on_the_guest": 68}}, "+3": {"is_settled": false, "nearest_atoms_Å": {"O": [1.9, 1.99, 1.99, 2.05, 2.1]}, "largest_move_of_a_host_atom_Å": 1.28, "the_cell's_moment_μB": 3, "moment_on_the_guest_μB": 2.61, "highest_filled_orbital": {"eV": 0.36, "percent_on_the_guest": 57}, "lowest_empty_orbital": {"eV": 2.59, "percent_on_the_guest": 8}}}}, "HSE06": {"moments_and_shares": "Hirshfeld's and Voronoi's, in our DFT code", "by_charge": {"+4": {"is_settled": false, "nearest_atoms_Å": {"O": [1.72, 1.82, 1.85, 2.01, 2.09]}, "largest_move_of_a_host_atom_Å": 1.34, "the_cell's_moment_μB": 2, "moment_on_the_guest_μB": 1.9, "highest_filled_orbital": {"eV": -0.06, "percent_on_the_guest": 3}, "lowest_empty_orbital": {"eV": 2.79, "percent_on_the_guest": 62}}, "+3": {"is_settled": false, "nearest_atoms_Å": {"O": [1.89, 1.97, 1.97, 2.04, 2.09]}, "largest_move_of_a_host_atom_Å": 1.28, "the_cell's_moment_μB": 3, "moment_on_the_guest_μB": 2.73, "highest_filled_orbital": {"eV": 0.16, "percent_on_the_guest": 32}, "lowest_empty_orbital": {"eV": 3.91, "percent_on_the_guest": 1}}}}, "DD-RSH-CAM": {"moments_and_shares": "Hirshfeld's and Voronoi's, in our DFT code", "by_charge": {"+4": {"is_settled": false, "nearest_atoms_Å": {"O": [1.7, 1.8, 1.84, 2.01, 2.08]}, "largest_move_of_a_host_atom_Å": 1.35, "the_cell's_moment_μB": 2, "moment_on_the_guest_μB": 1.99, "highest_filled_orbital": {"eV": -0.08, "percent_on_the_guest": 0}, "lowest_empty_orbital": {"eV": 4.51, "percent_on_the_guest": 62}}, "+3": {"is_settled": false, "nearest_atoms_Å": {"O": [1.9, 1.96, 1.97, 2.04, 2.09]}, "largest_move_of_a_host_atom_Å": 1.29, "the_cell's_moment_μB": 3, "moment_on_the_guest_μB": 2.78, "highest_filled_orbital": {"eV": -0.04, "percent_on_the_guest": 2}, "lowest_empty_orbital": {"eV": 5.4, "percent_on_the_guest": 1}}}}}, "structure": {"host": {"relaxed_in": "r²SCAN", "relaxed_by": "our DFT code", "cell": {"a": 6.133, "c": 8.615}, "sites": [["Zn", "4a", 0, 0.225, 0], ["Zn", "4c", 0.2538, 0.2538, 0.375], ["Sn", "4b", 0.5, 0.2339, 0], ["O", "8d", 0.0103, 0.2554, 0.7561], ["O", "8d", 0.2574, 0.4776, 0.9901]], "starting_structure": "a calculated one from the Alexandria database"}, "defect_in_r²SCAN": {"supercell_vectors_Å": [[6.133, 6.133, -8.615], [6.133, -6.133, -8.615], [-6.133, 6.133, -8.615]], "the_16_nearest_atoms_from_the_guest_by_charge_Å": {"+5, not settled": [["O", -1.12, 1.19, -0.02], ["O", 0.33, -0.3, 1.79], ["O", 0.39, -0.44, -1.76], ["O", -0.96, -1.59, 0.1], ["O", 1.66, 1.02, -0.01], ["Zn", 2.3, -0.54, 1.15], ["Zn", -1.35, -1.45, -1.9], ["O", 1.99, -2.05, -0.04], ["Zn", 0.36, 2.88, 0.06], ["Zn", -1.1, 1.33, 2.46], ["Zn", 1.79, 1.23, -2.21], ["Sn", -1.07, -1.86, 2.24], ["O", -2.45, -0.3, 2.31], ["O", 0.43, 2.72, -1.99], ["Sn", 1.91, -1.94, -2.11], ["O", 0.25, 2.74, 2.1]], "+4, not settled": [["O", -1.12, 1.31, 0.05], ["O", 0.34, -0.3, 1.78], ["O", 0.36, -0.39, -1.78], ["O", -1.12, -1.68, 0.11], ["O", 1.73, 1.18, -0.03], ["Zn", 2.33, -0.38, 1.07], ["Zn", -1.39, -1.34, -1.89], ["O", 1.95, -1.94, -0.07], ["Zn", 0.33, 2.88, 0.03], ["Zn", -1.11, 1.38, 2.38], ["Sn", -1.1, -1.81, 2.24], ["Zn", 1.77, 1.31, -2.21], ["O", -2.48, -0.25, 2.3], ["Sn", 1.88, -1.86, -2.15], ["O", 0.42, 2.8, -2.05], ["O", 0.24, 2.81, 2.13]], "+3, not settled": [["O", -1.23, 1.44, 0.16], ["O", 0.17, -0.16, 1.97], ["O", 0.21, -0.23, -1.96], ["O", -1.24, -1.63, 0.13], ["O", 1.65, 1.3, 0.01], ["O", 1.73, -1.71, -0.05], ["Zn", 2.11, -0.23, 1.27], ["Zn", -1.53, -1.15, -1.84], ["Zn", 0.2, 2.93, 0.07], ["Zn", -1.18, 1.46, 2.31], ["Zn", 1.62, 1.43, -2.19], ["Sn", -1.23, -1.68, 2.27], ["Sn", 1.72, -1.7, -2.15], ["Zn", 0.24, -3.38, 0.07], ["O", -2.66, -0.17, 2.32], ["O", 0.29, 2.93, -2.03]]}}}, "notes": {"on all the methods": ["Charges from +6 to +2 were calculated, in a supercell of 112 atoms whose images lie 12.2 Å apart. There, at one mean-value k-point, away from Γ, VASP relaxed 53 defect structures with PBEsol, and then, with r²SCAN, the best at each charge that the defect held. A relaxation stops, often at its first step in the second functional, once it is predicted to gain under 4 meV more in the first or 8 meV in the second (16 after its first step), and that gain is counted. One that runs out of steps may have up to 50 meV left. The size correction (after Kumagai and Oba) uses a static permittivity of 10.9.", "Only its likeliest places were calculated, so a lower one may have been missed.", "A guest that takes a host atom's site, and leaves that atom between the others, can count as this defect too, but the search often misses such forms. The values aren't compared with those of the two as separate defects, which may cost less.", "Only the nearest neighbours are listed, so longer bonds may be left out.", "Every value leaves out spin–orbit coupling, which in r²SCAN hardly changes the host's gap.", "The host was relaxed with its symmetry kept. On a coarser k-mesh that both codes took, VASP's gap with the supercell's PAW files differs from our DFT code's in HSE06 by −0.052 eV (−1.6%), and in DD-RSH-CAM by −0.070 eV (−1.5%). The conduction-band bottom is set by our DFT code's gap, so depths below it from VASP's cells would change by as much against VASP's own.", "DD-RSH-CAM's share of exact exchange comes from the electronic permittivity in r²SCAN, and wasn't made self-consistent. Fitted to the screening in the random-phase approximation on r²SCAN's bands, its inverse range is 1.46 Å⁻¹.", "The search can miss a lower structure. In the quickest 59 settled defects of a random sample, twelve further random starting structures at each charge that they held lowered the least energy at some Fermi level by over 0.1 eV in 8, in r²SCAN's first supercell, and by up to 1.3 eV (26% of that gap). This record's search had no such random structures.", "To scale any error here, 0.1 eV is 3.1% of this crystal's gap in HSE06. The tests and other runs of ours that the methods' notes cite mostly used earlier builds of the programs."], "on r²SCAN": ["The band edges are HSE06's, by our DFT code, 3.3 eV apart, with the top placed by VASP. Aligned by the mean electrostatic potential, HSE06's valence-band top lies 0.96 eV below r²SCAN's, and its conduction-band bottom 0.30 eV above r²SCAN's, whose gap is 2.01 eV with the supercell's settings. Unless it is said below, a deep level stays put while those edges move, so its depth changes by that edge's shift.", "The defect's levels aren't settled, since at a charge of +2 a run didn't finish or didn't settle.", "The study goes on without counting those runs of the defect, so none of the numbers below is settled. That leaves no calculated state at a charge of +2, though one there may be stable. It may lie far lower, so any formation energy below may be far too high, and any charge beyond those that were calculated is a guess. As the Fermi level rises through the gap, the defect's charge goes from +5 to +4, then +3, then +2, then +1, then 0. (+5/+4) lies 0.03 eV above the valence-band top and 3.24 eV below the conduction-band bottom. (+4/+3) lies 0.67 eV above the valence-band top and 2.60 eV below the conduction-band bottom. (+3/+2) isn't settled: at a charge of +2, a state that holds its electron may be missing. (+2/+1) isn't settled: at a charge of +2, a state that holds its electron may be missing. (+1/0) isn't settled: at a charge of +1, a further electron may well be held like the one before it, but this method can't show by how much. It isn't known whether the defect can turn negative.", "At a charge of +4, with two unpaired electrons and 93% of the atoms' spin on one Cr, it has 5 O at 1.73 to 2.09 Å, and one Zn atom has moved 1.3 Å away from it. At a charge of +3, with three unpaired electrons and 95% of the atoms' spin on one Cr, it has 5 O at 1.90 to 2.10 Å, and one Zn atom has moved 1.3 Å away from it. At a charge of +5, with one unpaired electron and 81% of the atoms' spin on one Cr, it has 5 O at 1.63 to 1.94 Å, and one Zn atom has moved 1.4 Å away from it.", "Formation energy, not settled: 0.58 eV with the Fermi level in mid-gap (−5.03 eV at the valence-band top and 5.10 eV or less at the conduction-band bottom), under the conditions of growth that favour the defect most, with a chemical potential, counted from the element at 0 K, of −2.17 eV for Cr, in equilibrium with elemental Sn, solid ZnO from the Materials Project, solid SnO₂ from the Materials Project and solid ZnCr₂O₄ from the Materials Project. Where the energy is below zero, the defect would form until it had moved the Fermi level. These energies put the crystal 7 meV per atom above its competing phases of other formulas, which is within the functional's error, so it is taken as level with them, which narrows the chemical potentials' range or fixes them.", "At a charge of +4 the defect can capture an electron from the conduction-band bottom, which frees 2.60 eV. Its luminescence isn't settled, since its levels aren't, so these numbers are only for information. The atoms then move, by 3.4 amu^½ Å in mass-weighted distance, and give 1.27 eV to phonons, so the emission peaks at 1.33 eV. Of that relaxation, 0.23 eV is the correction for the cell's size, mostly for the ions' polarisation beyond it. The motion and its forces are only those within the cell. By the forces that set off that motion, the phonons' mean energy is 73 meV, and so the Huang–Rhys factor is 17. That makes the band 0.72 eV wide at half its height in the cold, and 0.76 eV at 300 K. The two states' parabolas cross 0.35 eV up, which is the classical barrier to capture without light. Any error in HSE06's gap passes into these energies.", "At a charge of +6, +4 and +2 at least one starting structure didn't settle, or moved atoms too far out for this cell, and is left out. Where Cr has a partly filled d or f shell, its levels are less sure, since r²SCAN misplaces such a shell. At a charge of +6 a state with two unpaired electrons lay lowest in PBEsol, but had some of its charge in a band. So the one that was kept, with no unpaired electrons, may be an excited state, and that charge more stable than it seems. That near the valence-band top, and at so high a charge, (+5/+4) may not lie in the gap at all, given the error of the correction for the cell's size. At a charge of +5 the correction for the cell's size is 4.2 eV. It takes the charge as a point, and hasn't been tested here at so high a charge, so what rests on that state is less sure than usual.", "The chemical potentials rest on energies at 0 K in r²SCAN, by our DFT code, of the elements, the host and any competing phases, each relaxed within its symmetry and searched for lower magnetic states in small cells. Those phases were picked from lists of known and predicted crystals by earlier calculations and learned potentials' estimates, so one may have been missed. Unmeasured cells that seem to be only the host with a little of the guest weren't counted."], "on HSE06": ["The defect's levels aren't settled, since at a charge of +2 a run didn't finish or didn't settle. The study goes on without counting those runs of the defect, so none of the numbers below is settled. That leaves no calculated state at a charge of +2, though one there may be stable. It may lie far lower, so any formation energy below may be far too high, and any charge beyond those that were calculated is a guess.", "Our DFT code then relaxed the perfect cell and six of the defect's structures in HSE06, on the same lattice. The perfect cell's atoms moved by up to 0.02 Å, which gained 0.13 eV, and the defect's structures were given the same moves beforehand. The valence-band top and the gap of 3.31 eV are HSE06's by our DFT code for the crystal's own cell, whose atoms were relaxed likewise, but on a k-mesh and with its symmetry kept. That widened the gap by 0.04 eV.", "At each structure's end our DFT code searched for a lower electronic state, with the net spin free. The atoms were held in that search, so it can miss a state that is lower only once they have moved. For the states that count it found none more than 0.03 eV lower.", "At a charge of +6 the defect was also relaxed from the structure and spin that it has in DD-RSH-CAM, which gave no clearly lower state that it holds tightly.", "As the Fermi level rises through the gap, the defect's charge goes from +4 to +3, then +2, then +1, then 0. (+4/+3) lies 0.35 eV above the valence-band top and 2.96 eV below the conduction-band bottom. (+3/+2) isn't settled: at a charge of +2, a state that holds its electron may be missing. (+2/+1) isn't settled: at a charge of +2, a state that holds its electron may be missing. (+1/0) isn't settled: at a charge of +1, a further electron may well be held like the one before it, but this method can't show by how much. It isn't known whether the defect can turn negative.", "Counting from the valence-band top, the study from r²SCAN's energies, in HSE06's gap of 3.27 eV on r²SCAN's structure, has (+5/+4) at 0.03 eV; (+4/+3) at 0.67 eV; (+3/+2) not settled; (+2/+1) not settled; (+1/0) not settled.", "At a charge of +4, with two unpaired electrons and 93% of the atoms' spin on one Cr, it has 5 O at 1.72 to 2.09 Å, and one Zn atom has moved 1.3 Å away from it. At a charge of +3, with three unpaired electrons and 91% of the atoms' spin on one Cr, it has 5 O at 1.89 to 2.09 Å, and one Zn atom has moved 1.3 Å away from it.", "The defect's own relaxation in HSE06 gained 0.38 eV at +6, 0.12 eV at +5, 0.05 eV at +4 and 0.04 eV at +3.", "At a charge of +4 the defect can capture an electron from the conduction-band bottom, which frees 2.96 eV. Its luminescence isn't settled, since its levels aren't, so these numbers are only for information. The atoms then move, by 3.7 amu^½ Å in mass-weighted distance, and give 1.40 eV to phonons, so the emission peaks at 1.56 eV. Of that relaxation, 0.24 eV is the correction for the cell's size, mostly for the ions' polarisation beyond it. The motion and its forces are only those within the cell. By the forces that set off that motion, the phonons' mean energy is 75 meV, and so the Huang–Rhys factor is 19. That makes the band 0.76 eV wide at half its height in the cold, and 0.81 eV at 300 K. The two states' parabolas cross 0.44 eV up, which is the classical barrier to capture without light. Any error in HSE06's gap passes into these energies.", "At a charge of +6, +4 and +2 at least one starting structure didn't settle, or moved atoms too far out for this cell, and is left out. Where Cr has a partly filled d or f shell, its levels are less sure, since its starting structures and spins come from semilocal functionals, and a hybrid too can misplace such a shell.", "These further numbers aren't settled. Another state at a charge of +6 isn't counted, since a carrier is held only weakly or loosely, and a distortion that wasn't calculated might trap it. If it is counted, then by HSE06's own states, at +6, +5, +4 and +3, the uncounted state at a charge of +6 misses being stable by 1.21 eV. The energy of so spread a hole depends on the cell. At its one k-point, the perfect crystal's highest filled level lies 0.04 eV below the valence-band top, and the hole gains up to 0.10 eV by exchange with itself."], "on DD-RSH-CAM": ["The defect's levels aren't settled, since at a charge of +2 a run didn't finish or didn't settle. The study goes on without counting those runs of the defect, so none of the numbers below is settled. That leaves no calculated state at a charge of +2, though one there may be stable. It may lie far lower, so any formation energy below may be far too high, and any charge beyond those that were calculated is a guess.", "Our DFT code then relaxed the perfect cell and five of the defect's structures in DD-RSH-CAM, on the same lattice. The perfect cell's atoms moved by up to 0.04 Å, which gained 0.55 eV, and the defect's structures were given the same moves beforehand. The valence-band top and the gap of 4.78 eV are DD-RSH-CAM's by our DFT code for the crystal's own cell, whose atoms were relaxed likewise, but on a k-mesh and with its symmetry kept. That widened the gap by 0.08 eV. DD-RSH-CAM's share of exact exchange falls from 100% at short range to 24% at long range, which is the inverse of the crystal's electronic permittivity, and is half way between at 0.3 Å.", "At each structure's end our DFT code searched for a lower electronic state, with the net spin free. The atoms were held in that search, so it can miss a state that is lower only once they have moved. For the states that count it found none more than 0.03 eV lower.", "As the Fermi level rises through the gap, the defect's charge goes from +4 to +3, then +2, then +1, then 0. (+4/+3) lies 0.65 eV above the valence-band top and 4.13 eV below the conduction-band bottom. (+3/+2) isn't settled: at a charge of +2, a state that holds its electron may be missing. (+2/+1) isn't settled: at a charge of +2, a state that holds its electron may be missing. (+1/0) isn't settled: at a charge of +1, a further electron may well be held like the one before it, but this method can't show by how much. It isn't known whether the defect can turn negative.", "Counting from the valence-band top, the study from r²SCAN's energies, in HSE06's gap of 3.3 eV, has (+5/+4) at 0.03 eV; (+4/+3) at 0.67 eV; (+3/+2) not settled; (+2/+1) not settled; (+1/0) not settled. That puts (+5/+4) 3.24 eV and (+4/+3) 2.60 eV below HSE06's conduction-band bottom.", "At a charge of +4, with two unpaired electrons and 93% of the atoms' spin on one Cr, it has 5 O at 1.70 to 2.08 Å, and one Zn atom has moved 1.4 Å away from it. At a charge of +3, with three unpaired electrons and 92% of the atoms' spin on one Cr, it has 5 O at 1.90 to 2.09 Å, and one Zn atom has moved 1.3 Å away from it.", "The defect's own relaxation in DD-RSH-CAM gained 1.24 eV at +6, 0.33 eV at +5, 0.16 eV at +4 and 0.08 eV at +3.", "At a charge of +4 the defect can capture an electron from the conduction-band bottom, which frees 4.13 eV. Its luminescence isn't settled, since its levels aren't, so these numbers are only for information. The atoms then move, by 3.7 amu^½ Å in mass-weighted distance, and give 1.59 eV to phonons, so the emission peaks at 2.54 eV. Of that relaxation, 0.23 eV is the correction for the cell's size, mostly for the ions' polarisation beyond it. The motion and its forces are only those within the cell. By the forces that set off that motion, the phonons' mean energy is 82 meV, and so the Huang–Rhys factor is 19. That makes the band 0.85 eV wide at half its height in the cold, and 0.89 eV at 300 K. The two states' parabolas cross 1.0 eV up, which is the classical barrier to capture without light. Any error in DD-RSH-CAM's gap passes into these energies.", "At a charge of +6, +4 and +2 at least one starting structure didn't settle, or moved atoms too far out for this cell, and is left out. Where Cr has a partly filled d or f shell, its levels are less sure, since its starting structures and spins come from semilocal functionals, and a hybrid too can misplace such a shell."]}, "run_times": ["HSE06 single point, with a search for lower states, in our DFT code (112 atoms): 18 s on one H100.", "HSE06 relaxation, with a search for lower states, in our DFT code (112 atoms): 21 s on one H200.", "HSE06 band edges of the host in our DFT code (28 atoms): 30 s on 16 vCPUs (AMD EPYC).", "HSE06 relaxation of the host's own cell in our DFT code (28 atoms): 87 s on 8 vCPUs (AMD EPYC).", "HSE06 band edges of the host in our DFT code (28 atoms): 61 s on 8 vCPUs (AMD EPYC).", "HSE06 relaxation, with a search for lower states, in our DFT code, 6 runs (113 atoms): 1,755 to 5,175 s each on 16 vCPUs (AMD EPYC, Intel Xeon).", "DD-RSH-CAM single point, with a search for lower states, in our DFT code, 2 runs (112 to 113 atoms): 419 to 1,848 s each on 16 vCPUs (AMD EPYC, Intel Xeon).", "DD-RSH-CAM relaxation, with a search for lower states, in our DFT code, 7 runs (112 to 113 atoms): 544 to 11,263 s each on 16 vCPUs (AMD EPYC, Intel Xeon).", "DD-RSH-CAM band edges of the host in our DFT code (28 atoms): 41 s on 16 vCPUs (AMD EPYC).", "DD-RSH-CAM relaxation of the host's own cell in our DFT code (28 atoms): 169 s on 8 vCPUs (Intel Xeon).", "DD-RSH-CAM band edges of the host in our DFT code (28 atoms): 123 s on 8 vCPUs (AMD EPYC).", "HSE06 single point, with a search for lower states, in our DFT code (113 atoms): 1,002 s on 16 vCPUs (Intel Xeon)."]}